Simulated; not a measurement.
{"formula": "WBr2Cl2", "space_group": "C2/m", "property": "magnetic ground state among collinear orders", "method": {"name": "r²SCAN+U+rVV10 (U = 3 eV on W)", "program": "dft", "known_error": "On oxides and halides with a U in our tests, it told rightly whether a magnet has a net moment or is an antiferromagnet in 158 of 184, missed measured ordered moments by 0.3 μB on average, and gave an order to 10 of 11 that really have none. Its competing phases and elements may have used any of our builds. Put on one zero, their energies agreed within 0.13 meV per atom in nine of ten, but about one magnetic run in fifty ended in another state."}, "notes": ["The moments are spins alone, and a site's is that within a sphere whose radius is about 0.4 of its atom's shortest bond. That holds only a third to three quarters of a 4d or 5d ion's spin.", "The values with spin–orbit coupling rest on a further run, with no atom moved and the spins started along c. All the others leave it out.", "The magnetic orders were compared without spin–orbit coupling, which is strong on W, and can change which is lowest.", "With a U, an order of the d orbitals can distort a crystal far more than it really does."], "caution": "Some of these results are doubtful; see the notes after them.", "values": {"magnetic_order": "antiferromagnetic", "kind_of_order_is_decided_in_this_method": true, "net_moment_μB_per_formula_unit": 0.0, "site_moments_μB": {"W": [1.22, -1.22]}, "with_spin_orbit": {"sizes_of_spin_moments_μB": {"W": 1.19}}, "without_it_on_the_same_k_points": {"sizes_of_spin_moments_μB": {"W": 1.22}}, "list_of_orders_from_another_structure_or_filling": [{"order": "spins opposed in all of the W–W pairs at 3.68 Å, none at 3.82 Å and half at 6.00 Å", "energy_meV_per_magnetic_atom": -236}, {"order": "spins opposed in all of the W–W pairs at 3.68 Å, all at 3.82 Å and all at 6.00 Å", "energy_meV_per_magnetic_atom": -222}, {"order": "the ground state's order (spins opposed in none of the W–W pairs at 3.68 Å, all at 3.82 Å and half at 6.00 Å)", "energy_meV_per_magnetic_atom": -203}, {"order": "spins opposed in all of the W–W pairs at 3.68 Å, all at 3.82 Å and none at 6.00 Å", "energy_meV_per_magnetic_atom": -192}, {"order": "no moments", "energy_meV_per_magnetic_atom": 0}]}, "structure": {"cell": {"a": 11.45, "b": 8.111, "c": 7.493, "beta": 129.42}, "sites": [["W", "4i", 0.0004, 0, 0.2456], ["Br", "4i", 0.2081, 0, 0.2058], ["Br", "4i", 0.2001, 0, 0.6982], ["Cl", "8j", -0.0001, 0.2859, 0.2455]], "relaxed_in": "r²SCAN+U+rVV10 (U = 3 eV on W)", "starting_structure": "a calculated one from the Open Quantum Materials Database"}, "ground_state": {"method": "r²SCAN+U+rVV10", "program": "dft", "energy_above_hull_meV_per_atom": 22}, "notes_on_the_results": {"notes": ["By their coarse meshes of k-points, the list's energies can be several meV off.", "The runs in the list of orders had another structure, spin state or filling of the orbitals than the ground state, so their energies don't measure the coupling of its spins.", "Spins are opposed in all of the W–W pairs at 3.68 Å and in none at 3.82 Å. The spins form (−1 1 1) layers 2.8 Å apart, two up and two down.", "This is the lowest state found from 23 collinear starts. The list's distances and energies, per W, are from rougher runs with fewer k-points, on one structure close to the final one. With the two compared states relaxed and with the full k-points, this state lies 23 meV per W below parallel spins. The list leaves out further states, from −185 up.", "Parallel spins gain 319 meV per W when they are relaxed from the opposed order's symmetrised structure and larger moments. That shifts atoms by up to 0.27 Å, and the gain includes any tilts or other moves that come with it. The comparison of the orders is with that state.", "The electrons with a U may settle in several states, and this is the lowest that a search found in this cell. The orbitals with a U have less symmetry than the starting structure, and the atoms were free to follow. A run that starts from free atoms' orbitals, with high parallel spins, ends instead in a metal. That lies 9 meV per atom above the lowest state that a search of the orbitals finds, with both on a starting guess that a learned potential had relaxed and DFT hadn't.", "A U works against bonds between atoms of Mo or W, and favours moments in their place. In our tests the U stretched the Mo–Mo pairs of four halides 0.6 to 0.7 Å beyond their measured lengths, which r²SCAN alone missed by 0.2 to 0.3. It stretched two other crystals' by 0.2, and left several as they were. In this crystal, atoms of Mo or W have moments, and their polyhedra share edges or faces. Not all such neighbours really bond. But if these do, their moments, their couplings and the gap may be false, and a form with shorter bonds may be more stable.", "The gap in r²SCAN+U+rVV10 may be too narrow, but a U on Mo or W can also open a gap in a crystal that is really a metal."]}}